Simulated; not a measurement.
{"formula": "Ca3Hf3MoN8", "space_group": "R-3m", "property": "band gap", "method": {"name": "HSE06, without phonons or spin–orbit coupling, but for the values that name the coupling", "program": "dft", "known_error": "In our tests on 150 semiconductors to which it gave 1 to 4 eV, HSE06 missed the measured gap by 0.3 eV on average, and was up to about 1 eV too narrow in ionic ones."}, "notes": ["The change that spin–orbit coupling makes to the gap is from HSE06 made self-consistent with it.", "In our tests on 16 gaps under 4 eV, HSE06 with the coupling was 0.2 eV narrower than measured on average, and it can be 1 eV narrower in an ionic crystal."], "values": {"band_gap_eV": 1.11, "gap_type": "direct", "valence_top_at": "Γ", "conduction_bottom_at": "Γ", "least_direct_gap_eV": 1.11, "band_gap_with_spin_orbit_eV": 1.06, "least_direct_gap_with_spin_orbit_eV": 1.06}, "structure": {"cell": {"a": 6.405, "c": 16.821}, "sites": [["Ca", "9d", 0.5, 0, 0.5], ["Hf", "9e", 0.5, 0, 0], ["Mo", "3a", 0, 0, 0], ["N", "6c", 0, 0, 0.2626], ["N", "18h", 0.1563, 0.8437, 0.0664]], "relaxed_in": "r²SCAN", "starting_structure": "a calculated one from the Alexandria database"}, "ground_state": {"method": "r²SCAN", "program": "dft", "energy_above_hull_meV_per_atom": 85, "band_gap_eV": 0.54, "band_gap_with_spin_orbit_eV": 0.5, "magnetic_order": "none"}, "run_times": {"this_property": ["HSE06 single point with band energies (15 atoms, 108 k-points, bands at 3 k-points): 43 s on 16 vCPUs (AMD EPYC).", "HSE06 single point (15 atoms, 25 k-points): 12 s on 16 vCPUs (AMD EPYC).", "HSE06+SOC single point (15 atoms, 25 k-points): 75 s on 16 vCPUs (AMD EPYC).", "Together these used 35 vCPU-minutes."]}}